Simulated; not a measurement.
{"formula": "RbHg3Br7", "space_group": "C2/m", "property": "refractive index and optical absorption", "method": {"name": "r²SCAN+rVV10 by independent particles, moved to HSE06's gap, without excitons, local fields, phonons or spin–orbit coupling", "program": "dft", "known_error": "In our tests on 54 crystals with direct gaps over 1.2 eV, it missed the refractive index measured below the gap by 3% on average, while Abbe numbers were about a quarter too high, and absorption near the edge was often only half the measured."}, "notes": ["Local fields would lower the index and the absorption most for light polarised perpendicular to its layers. In our tests on four layered semiconductors, that index less the one within the layers was 0.2 to 0.6 too high, so a large birefringence may be half the real one, and a small one many times too small or of the wrong sign. If p, d or f levels of Hg form a band edge, spin–orbit coupling mixes them, which can brighten a weak or forbidden transition, though not one that parity forbids, and can shrink the spread between polarisations.", "The onsets share the error of HSE06's gap. In our tests on 150 semiconductors to which it gave 1 to 4 eV, HSE06 missed the measured gap by 0.3 eV on average, and was up to about 1 eV too narrow in ionic ones.", "The remaining notes are on the crystal's structure and ground state.", "The gap of a halide in r²SCAN+rVV10 is typically 25 to 35% too narrow, by our tests."], "structure": {"cell": {"a": 9.218, "b": 11.412, "c": 6.67, "beta": 95.72}, "sites": [["Rb", "2a", 0, 0, 0], ["Hg", "2b", 0, 0.5, 0], ["Hg", "4h", 0, 0.2627, 0.5], ["Br", "2c", 0, 0, 0.5], ["Br", "4i", 0.3432, 0, 0.2802], ["Br", "8j", 0.1615, 0.2838, 0.2221]], "relaxed_in": "r²SCAN+rVV10", "starting_structure": "a calculated one from the Alexandria database"}, "values": {"refractive_index_at_long_wavelengths": 2.06, "electronic_permittivity": 4.25, "refractive_index_at_589_nm": 2.16, "refractive_index_at_589_nm_by_polarisation": {"at 43° from a": 1.92, "along b": 2.11, "at 38° from c": 2.41}, "birefringence_at_long_wavelengths": 0.416, "birefringence_at_589_nm": 0.488, "abbe_number": 13, "onset_of_direct_absorption_at_1_per_μm_eV": 3.02, "onset_above_band_gap_eV": 0.28, "onset_of_direct_absorption_at_10_per_μm_eV": 3.73, "direct_absorption_at_589_nm_per_μm": 0, "efficiency_of_an_ideal_solar_cell_0.5_μm_thick_by_direct_absorption_percent": 4.3}, "ground_state": {"method": "r²SCAN+rVV10", "program": "dft", "energy_above_hull_meV_per_atom": 24, "magnetic_order": "none"}, "notes_on_the_results": {"notes": ["Every transition is moved up by 0.70 eV, which makes the least direct gap 2.88 eV, as in HSE06. The band gap in HSE06 is 2.74 eV, and without phonons nothing is absorbed between the two.", "The transition across r²SCAN+rVV10's least direct gap, at Γ, is weak: its Kane energy 2|p|²/m is 0.75 eV, as a mean over polarisations. That is summed over the 2 transitions within about 0.03 eV of the lowest. The first transition at that point whose mean Kane energy is 1 eV or more lies 0.39 eV higher.", "Some polarisation reaches 1 per μm at 2.91 eV, and at 3.27 eV all of them do, a spread of 0.36 eV. The first polarisation lies at 17° from a and the last at 23° from c, 90° apart.", "Up to 10 eV, the mean ε₂, smoothed by 0.1 eV, has peaks of 4.0 at 4.3 eV, 4.0 at 5.7 eV and 6.2 at 6.6 eV.", "Sunlight (AM1.5G) offers 3.7 mA/cm² above the band gap of 2.74 eV, of which a film 500 nm thick on a mirror, with no reflection at its front, absorbs 1.9 by direct transitions. With only the radiative loss of a perfect absorber with that gap, a film's efficiency would be 4.3%."]}, "run_times": {"this_property": ["HSE06 single point with band energies (11 atoms, 24 k-points, bands at 4 k-points): 12 s on 16 vCPUs (AMD EPYC).", "r²SCAN+rVV10 single point with independent-particle optics (11 atoms, 48 k-points, 24-point k-mesh for the optics, 120 bands, k·p interpolation between the k-points): 2.1 min on 4 vCPUs (Intel Xeon).", "r²SCAN+rVV10 single point with independent-particle optics (11 atoms, 48 k-points, 1 k-point for the optics, 22 empty bands): 58 s on 4 vCPUs (Intel Xeon).", "Together these used 16 vCPU-minutes."]}}